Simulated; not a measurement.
{"formula": "CsNa2LiCl4", "space_group": "Cmcm", "property": "refractive index and optical absorption", "method": {"name": "r²SCAN+rVV10 by independent particles, moved to HSE06's gap, without excitons, local fields, phonons or spin–orbit coupling", "program": "dft", "known_error": "In our tests on 54 crystals with direct gaps over 1.2 eV, it missed the refractive index measured below the gap by 3% on average, while Abbe numbers were about a quarter too high, and absorption near the edge was often only half the measured."}, "notes": ["The onsets rest on HSE06's gap, which is too narrow in such halides, and leave out excitons, which lower a real edge and so take back part of that error. In our tests on five, that gap lay from 1.5 eV under the measured edge of absorption to 0.3 above it.", "The remaining notes are on the crystal's structure and ground state.", "The gap of a halide in r²SCAN+rVV10 is typically 25 to 35% too narrow, by our tests."], "structure": {"cell": {"a": 4.096, "b": 14.263, "c": 13.817}, "sites": [["Cs", "4c", 0, 0.1069, 0.25], ["Na", "8f", 0, 0.3701, 0.0471], ["Li", "4c", 0, 0.8346, 0.25], ["Cl", "4a", 0, 0, 0], ["Cl", "4c", 0, 0.4164, 0.25], ["Cl", "8f", 0, 0.254, 0.6115]], "relaxed_in": "r²SCAN+rVV10", "starting_structure": "a calculated one from the Alexandria database"}, "values": {"refractive_index_at_long_wavelengths": 1.61, "electronic_permittivity": 2.59, "refractive_index_at_589_nm": 1.63, "refractive_index_at_589_nm_by_polarisation": {"along a": 1.63, "along b": 1.63, "along c": 1.62}, "birefringence_at_long_wavelengths": 0.008, "birefringence_at_589_nm": 0.009, "abbe_number": 50, "onset_of_direct_absorption_at_1_per_μm_eV": 6.62, "onset_above_band_gap_eV": 0.09, "onset_of_direct_absorption_at_10_per_μm_eV": 7.34, "direct_absorption_at_589_nm_per_μm": 0, "efficiency_of_an_ideal_solar_cell_0.5_μm_thick_by_direct_absorption_percent": 0.0}, "ground_state": {"method": "r²SCAN+rVV10", "program": "dft", "energy_above_hull_meV_per_atom": 20, "magnetic_order": "none"}, "notes_on_the_results": {"notes": ["Every transition is moved up by 0.71 eV, which makes the least direct gap 6.53 eV, as in HSE06. That is also its band gap.", "The transition across r²SCAN+rVV10's least direct gap, at Γ, is allowed: its Kane energy 2|p|²/m is 1.82 eV, as a mean over polarisations (0.00 along a, 0.00 along b and 5.5 along c). Another strong transition lies only 0.11 eV higher, and isn't counted.", "Some polarisation reaches 1 per μm at 6.55 eV, and at 6.66 eV all of them do, a spread of 0.11 eV. By axis, it is first reached at 6.64 eV along a, 6.66 eV along b and 6.55 eV along c.", "Up to 14 eV, the mean ε₂, smoothed by 0.1 eV, has peaks of 3.7 at 9.0 eV and 3.6 at 12.8 eV."]}, "run_times": {"this_property": ["HSE06 single point with band energies (16 atoms, 12 k-points, bands at 4 k-points): 15 s on 16 vCPUs (Intel Xeon).", "r²SCAN+rVV10 single point with independent-particle optics (16 atoms, 48 k-points, 24-point k-mesh for the optics, 138 bands, k·p interpolation between the k-points): 45 s on 4 vCPUs (AMD EPYC).", "r²SCAN+rVV10 single point with independent-particle optics (16 atoms, 48 k-points, 1 k-point for the optics, 47 empty bands): 22 s on 4 vCPUs (AMD EPYC).", "Together these used 8.5 vCPU-minutes."]}}